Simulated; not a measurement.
{"fragment": "H", "formula": "H", "covered_by": "Si*, 12 in the cell, or 10.7 a nm²", "face": "Mo(110)", "about": "Part of a network of reactions for the thermal atomic layer deposition of Mo on itself. The slab was cut from the crystal at rev-vdW-DF2's lattice (a = 3.149 Å), and is 6.7 Å thick, with its lowest 50% of atoms held. In rev-vdW-DF2's tests of this slab with Cl, CO and an adatom, a finer k-mesh than the energies' moved an energy of adsorption by up to 0.03 eV (1.5%), a wider cell (where the site was the same) by 0.02 eV (0.8%), and more held layers by 0.02 eV (0.9%), where the percentages are of those energies' mean size. ", "method": "Plane-wave PAW DFT in our DFT code. rev-vdW-DF2 made the structures and vibrations, from starts that learned potentials proposed, and r²SCAN+rVV10, optB88-vdW and RPBE are single points on those structures. optB88-vdW is close kin to rev-vdW-DF2, so their agreement shows little. RPBE has no dispersion, so it binds large fragments too weakly, to the slab and to each other. A star marks what is adsorbed. Energies are electronic, with no zero-point energy unless they say so. PET-MAD ran with D3 dispersion. The slab is Mo64, with its lowest 32 atoms held, in a cell of 1.12 nm² by 22.5 Å, with a dipole correction. Its k-mesh is 2×2 shifted for structures and 3×3 for energies, which are extrapolated from a Gaussian smearing of 0.2 eV. Each energy had a search for lower electronic states. rev-vdW-DF2's also tested for a magnet, and the other methods have spin only where it found one. In a bond or a structure the slab's atoms are marked (s) and the layer's (l), and z is from the slab's highest atom under the layer alone. Atoms count as bonded within 1.22 times the sum of their covalent radii plus 0.1 Å, and hollows of different stacking aren't told apart. Wavenumbers are with the slab held still, so by the reduced mass the stretch of a bond to one of its atoms is too low, by up to about half where that atom is much the lighter. The layer is held still too, so the stretch of a heavy atom's bond to one of its light atoms can be several times too low. The layer serves as the surface. Its atoms stay near their places in the lowest arrangement found in which all touch the slab, and none of the slab's moves by over about 1.8 Å. Each energy is taken against that layer alone. Whatever the equation names is added to the whole layer. Whether such a layer would form, or last at a process's temperature, isn't tested here.", "the_layer_alone_in_rev-vdW-DF2": {"copies_by_their_bonds": {"Si to 4 Mo": 8, "Si to 3 Mo": 4}, "contacts_of_bonding_length_between_copies": {"Si–Si": 12}}, "known_errors": ["Against 9 binding energies of H, O and small molecules on Ru, Rh and Ir, derived from measurements, the mean absolute error was 0.33 eV (29% of the mean size) in rev-vdW-DF2, 0.49 (43%) in r²SCAN+rVV10, 0.33 (29%) in optB88-vdW and 0.29 (25%) in RPBE. In rev-vdW-DF2, all of them were too strong. RPBE's error is mostly that of NH₃ and two alkanes, which it binds too weakly or not at all. In rev-vdW-DF2, 7 differences between them of over 0.2 eV (0.61 on average) were 25% off, and 100% had the right sign. So rev-vdW-DF2 missed our pass mark (0.2 eV and 25%, with differences under 50% off and 85% right in sign). Trends between faces are barely tested. No measured case had a halogen, a precursor or a large ligand, or was on Mo or a compound.", "That check is of clean faces. Among spectators only two values were checked, water's binding among O on Ru and CO's barrier to burning among O on Rh (with 0.44 of a layer, against the measured 0.5), and the mean absolute error was 0.18 eV (20% of the mean size) in rev-vdW-DF2, 0.33 (37%) in r²SCAN+rVV10, 0.18 (21%) in optB88-vdW and 0.27 (30%) in RPBE. These are too few for a pass.", "A lower arrangement may exist. A fragment that is no step's reactant has seldom had such a start.", "Of 161 random states and tops on covered faces, a search twice as long from another seed found one lower by over 0.1 eV for 29 (18%), by 1.12 eV at most, and only a higher one for 25. It found one for 1 of the 2 that had none.", "In 14 random cases with no spin in the narrower cells, VASP's r²SCAN+rVV10 gave the saddles' heights over their two ends within 0.008 eV of this program's on average (1.0% of their mean size), and 0.04 eV at worst."], "search": "The learned potential PET-MAD relaxed 32 starts. Another learned potential relaxed the lowest again, with more starts. DFT relaxed 3 of the proposed structures.", "reaction": "0.5 H2(g) → H*", "its_energy_eV": {"covered": {"rev-vdW-DF2": -0.48, "r²SCAN+rVV10": -0.62, "optB88-vdW": -0.46, "RPBE": -0.41, "range": "0.21 eV, 43% of their mean size (0.16 eV without RPBE)", "signs": "agree"}, "clean": {"rev-vdW-DF2": -0.7, "r²SCAN+rVV10": -0.81, "optB88-vdW": -0.67, "RPBE": -0.58}}, "rise_from_the_clean_face_eV": {"rev-vdW-DF2": 0.23, "r²SCAN+rVV10": 0.2, "optB88-vdW": 0.21, "RPBE": 0.17, "range": "0.06 eV, 30% of their mean size (0.03 eV without RPBE)", "signs": "agree"}, "in_rev-vdW-DF2": {"bonded": "H to 1 Si", "bonded_on_the_clean_face": "H to 3 Mo", "bonds_to_the_slab_Å": {"H1–Si(l)": [1.5]}, "bader_charge_e": -0.61, "work_function_eV": {"the_layer_alone": 5.19, "with_it": 5.13}, "wavenumbers_cm-1": "491 544 2075", "structure_Å": "H1 0.00 0.00 3.29; Si(l) 0.03 -0.04 1.79"}, "run_times": ["a search for a fragment's layers with the learned potential PET-MAD (89 atoms): 1,412 s on 16 vCPUs (AMD EPYC).", "anneals by molecular dynamics, and relaxations with a learned potential, and not DFT (76 atoms): 113 s on one shared H100.", "relaxations with a learned potential, and not DFT, 2 runs (76 to 77 atoms): 1 to 5 s each on one shared H100.", "rev-vdW-DF2 relaxation of a slab in our DFT code, 8 runs (76 to 77 atoms): 47 to 76 s each on 16 vCPUs (AMD EPYC).", "rev-vdW-DF2 single point on a slab in our DFT code, with a search for lower electronic states, 3 runs (76 to 77 atoms): 24 to 287 s each on 16 vCPUs (AMD EPYC).", "a search for a fragment's poses with the learned potential PET-MAD (77 atoms): 54 s on 16 vCPUs (AMD EPYC).", "r²SCAN+rVV10 single point on a slab in our DFT code, with a search for lower electronic states, 2 runs (76 to 77 atoms): 105 to 152 s each on 16 vCPUs (AMD EPYC).", "optB88-vdW single point on a slab in our DFT code, with a search for lower electronic states, 2 runs (76 to 77 atoms): 36 to 60 s each on 16 vCPUs (AMD EPYC).", "RPBE single point on a slab in our DFT code, with a search for lower electronic states, 2 runs (76 to 77 atoms): 30 to 37 s each on 16 vCPUs (AMD EPYC).", "rev-vdW-DF2 force constants of an adsorbate by finite differences in our DFT code (77 atoms): 70 s on 16 vCPUs (AMD EPYC)."]}